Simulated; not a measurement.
{"formula": "Mg2SnO4", "space_group": "P4_122", "property": "core-level binding energy in X-ray photoemission", "of": {"line": "Sn 3d5/2"}, "method": {"name": "HSE06 without the valence electrons' spin–orbit coupling, with a core electron taken out of one atom in a supercell of 56 atoms, and the valence electrons relaxed (ΔSCF)", "program": "dft", "known_error": "In our tests without moments, this calculation in HSE06 put 15 measured lines of elements past Ti too low by 0.4 to 2.8 eV, so only differences between one element's crystals should be set against measurements."}, "notes": ["The hole leaves the supercell charged. The DFT code adds 0.74 eV for its periodic images, with the electrons' permittivity of 3.3 that it gives in r²SCAN.", "Counted from the valence band's top, an energy tells as much of that top as of the atom's charge, and a spectrum that is counted from the Fermi level would lie higher.", "The energies are the calculation's own, with no measured line to set their scale. In the supercell, the DFT code's search for a lower state of the electrons was off. Satellites, vibrations and surfaces are left out.", "The remaining notes are on the crystal's structure and ground state.", "The gap in r²SCAN is typically 20 to 30% too narrow, by our tests."], "values": {"binding_energy_from_the_valence_band_top_eV": 480.69, "counted_from": "the valence band's top"}, "structure": {"cell": {"a": 6.113, "c": 8.635}, "sites": [["Mg", "4a", 0, 0.2326, 0], ["Mg", "4c", 0.251, 0.251, 0.375], ["Sn", "4b", 0.5, 0.2343, 0], ["O", "8d", 0.0132, 0.2532, 0.7578], ["O", "8d", 0.2552, 0.4782, 0.9905]], "relaxed_in": "r²SCAN", "starting_structure": "a calculated one from the Alexandria database"}, "ground_state": {"method": "r²SCAN", "program": "dft", "energy_above_hull_meV_per_atom": 0, "magnetic_order": "none"}, "notes_on_the_results": {"notes": ["The same calculation in plain r²SCAN gives 483.89 eV. Part of that difference is the core's own, and alike in all of the element's crystals."]}, "run_times": {"this_property": ["HSE06 single point (28 atoms, 18 k-points): 24 s on 16 vCPUs (AMD EPYC).", "r²SCAN DFPT permittivity and Born charges with their ground state (28 atoms, 36 k-points, further k-points of its own for the field's response): 17 s on 16 vCPUs (AMD EPYC).", "pydefect, image-charge correction: 3 s on 4 vCPUs (AMD EPYC).", "HSE06 ΔSCF core-level binding energy from a ground state and a spin-polarised core-hole run (56 atoms, 9 k-points): 15 min on 16 vCPUs (AMD EPYC).", "r²SCAN single point (28 atoms, 18 k-points): 14 s on 4 vCPUs (AMD EPYC).", "r²SCAN ΔSCF core-level binding energy from a ground state and a spin-polarised core-hole run (56 atoms, 9 k-points): 46 s on 16 vCPUs (AMD EPYC).", "Together these used 4.4 vCPU-hours."]}}